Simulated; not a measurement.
{"formula": "Li2SrGeS4", "space_group": "I-42m", "property": "point defect", "of": {"defect": "N on S's site"}, "method": {"name": "r²SCAN supercell at one k-point, searched from several starting structures in PBEsol, corrected for its size, and set against HSE06's band edges", "program": "VASP 6.6.1, with our DFT code for the band edges and the permittivity, and pydefect 0.10.1 for the correction", "known_error": "Twenty-four acceptors' levels were 0.26 eV from measured ones on average, and mostly too deep; formation energies were 0.5 eV off for Schottky and Frenkel pairs, nearly all in halides, and a like calculation of neutral oxygen vacancies was 0.8 eV off."}, "notes": ["Charges from +1 to −1 were calculated, in a supercell of 48 atoms whose images lie 10.2 Å apart. There, at one mean-value k-point, away from Γ, VASP relaxed ten defect structures with PBEsol, and then, with r²SCAN, the best at each charge that the defect held. A relaxation stops, often at its first step in the second functional, once it is predicted to gain under 4 meV more in the first or 8 meV in the second, and that gain is counted. One that runs out of steps may have up to 50 meV left. The size correction (after Kumagai and Oba) uses a static permittivity of 8.7 to 9.9 by axis.", "Each charge's spin was chosen at a k-point that splits degenerate levels, and in PBEsol unless another came close there, so a higher one may be the true one. Only the nearest neighbours are listed, so longer bonds may be left out.", "The remaining notes are on the crystal's structure and ground state.", "The gap in r²SCAN is typically 20 to 30% too narrow, by our tests."], "caution": "Some of these results are doubtful; see the notes after them.", "structure": {"cell": {"a": 6.56, "c": 7.822}, "sites": [["Li", "4d", 0, 0.5, 0.25], ["Sr", "2a", 0, 0, 0], ["Ge", "2b", 0, 0, 0.5], ["S", "8i", 0.1959, 0.1959, 0.3379]], "relaxed_in": "r²SCAN", "starting_structure": "a measured one from the Crystallography Open Database"}, "values": {"stable_charges": null, "transition_levels": null, "formation_energy_with_fermi_level_at_valence_band_top_eV": null, "formation_energy_with_fermi_level_in_mid_gap_eV": null}, "ground_state": {"method": "r²SCAN", "program": "our DFT code", "energy_above_hull_meV_per_atom": 0, "magnetic_order": "none"}, "notes_on_the_results": {"notes": ["The band edges are HSE06's, by our DFT code, 3.2 eV apart. Aligned by the mean electrostatic potential, HSE06's valence-band top lies 0.44 eV below r²SCAN's, and its conduction-band bottom 0.23 eV above r²SCAN's, whose gap is 2.58 eV with the supercell's settings. Unless it is said below, a deep level stays put while those edges move, so its depth changes by that edge's shift.", "The defect's levels aren't settled, since at a charge of +1 the whole cell rearranged. Started from the same rearrangement, the perfect supercell gains nothing that matters in PBEsol, so the rearrangement is the defect's own, and reaches too far for this cell.", "The study goes on without counting those runs of the defect, so none of the numbers below is settled. As the Fermi level rises through the gap, the defect's charge goes from +1 to 0, then −1. (+1/0) lies 0.24 eV above the valence-band top and 3.00 eV below the conduction-band bottom. (0/−1) lies 1.19 eV above the valence-band top and 2.06 eV below the conduction-band bottom. A missing state could only deepen the acceptor level.", "At a charge of −1, it has 1 Ge at 1.80 Å, 2 Li at 2.04 Å and 1 Sr at 2.69 Å, where S had 1 Ge at 2.22 Å, 2 Li at 2.47 Å and 1 Sr at 3.09 Å. At a charge of 0, with one unpaired electron and 83% of the atoms' spin on one N, it has 1 Ge at 1.86 Å, 2 Li at 2.18 Å and 1 Sr at 2.85 Å, where S had 1 Ge at 2.22 Å, 2 Li at 2.47 Å and 1 Sr at 3.09 Å, and lies 0.3 Å off the site. At a charge of +1, with two unpaired electrons and 78% of the atoms' spin on one N, it has 1 Ge at 1.92 Å and 2 Li at 2.50 Å, where S had 1 Ge at 2.22 Å, 2 Li at 2.47 Å and 1 Sr at 3.09 Å (of which 1 Sr is now 3.34 Å away), and lies 0.4 Å off the site.", "Formation energy, not settled: 3.00 eV with the Fermi level in mid-gap (3.19 eV at the valence-band top and 1.37 eV at the conduction-band bottom), under the conditions of growth that favour the defect most, with chemical potentials, counted from the elements at 0 K, of −1.03 eV for N and −1.01 eV for S, in equilibrium with elemental Ge, N₂ gas at 1000 K and 1 bar, solid Li₂S from the Materials Project and solid SrS from the Materials Project.", "At a charge of 0 the defect can capture an electron from the conduction-band bottom, which frees 2.06 eV. Its luminescence isn't settled, since its levels aren't, so these numbers are only for information. The atoms then move, by 5.1 amu^½ Å in mass-weighted distance, and give 0.86 eV to phonons, so the emission peaks at 1.20 eV. Of that relaxation, 0.24 eV is the correction for the cell's size, mostly for the ions' polarisation beyond it. The motion and its forces are only those within the cell. By the forces that set off that motion, the phonons' mean energy is 36 meV, and so the Huang–Rhys factor is 24. That makes the band 0.41 eV wide at half its height in the cold, and 0.53 eV at 300 K. The two states' parabolas cross 0.42 eV up, which is the classical barrier to capture without light. Any error in HSE06's gap passes into these energies.", "At a charge of +1 at least one starting structure didn't settle, or rearranged the whole cell, and is left out.", "These further numbers aren't settled. Another state at a charge of +1 isn't counted, since the whole cell rearranged. If it is counted, then by r²SCAN's own states, at +1, 0 and −1, (+1/0) lies 0.62 eV above the valence-band top."]}, "run_times": {"this_property": ["Our DFT code, r²SCAN single point (8 atoms, 75 k-points): 6 s on 4 vCPUs (Intel Xeon).", "Our DFT code, HSE06 single point with band energies (8 atoms, 75 k-points, bands at 3 k-points): 24 s on 16 vCPUs (AMD EPYC).", "Our DFT code, r²SCAN single point with band energies (8 atoms, 5×5×5 k-mesh, bands at 4 k-points): 5 s on 4 vCPUs (Intel Xeon).", "Our DFT code, r²SCAN DFPT Γ-point phonons, permittivity and Born charges with their ground state (8 atoms, 5×5×5 k-mesh, further k-points of its own for the field's response): 18 s on 16 vCPUs (AMD EPYC).", "pydefect, finite-size charge corrections, 12 runs: 1 to 3 s each on 4 vCPUs (AMD EPYC), summing to 22 s.", "Its runs, timed or not, include those on the perfect crystal, and any on an element, but not those behind its hull of competing phases."]}}